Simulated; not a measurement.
{"formula": "Mg3HgSe4", "space_group": "P-43m", "property": "point defect", "of": {"defect": "interstitial H"}, "method": {"name": "DD-RSH-CAM supercell at one k-point, with the atoms held where r²SCAN+rVV10 left them after a search in PBEsol, and corrected for its size", "program": "VASP 6.6.1, with our DFT code for the band gap and the permittivities, and pydefect 0.10.1 for the correction", "known_error": "Hydrogen's levels were 0.13 eV from measured ones on average in eight semiconductors."}, "notes": ["Charges from +1 to −1 were calculated, in a supercell of 48 atoms whose images lie 10.4 Å apart. There, at one mean-value k-point, away from Γ, VASP relaxed ten defect structures with PBEsol, and then, with r²SCAN+rVV10, the best at each charge that the defect held. A relaxation stops, often at its first step in the second functional, once it is predicted to gain under 4 meV more in the first or 8 meV in the second, and that gain is counted. One that runs out of steps may have up to 50 meV left. The size correction (after Kumagai and Oba) uses a static permittivity of 9.2.", "VASP then ran DD-RSH-CAM on four of the defect's structures and on the perfect cell, with the atoms held. Those are the states that were stable in r²SCAN or might become so, and the hybrid hasn't tested any other charge. The valence-band top is the perfect cell's highest level, moved by r²SCAN's step from its k-point to the true top, and the gap of 3.0 eV is DD-RSH-CAM's by our DFT code. These values leave out spin–orbit coupling, which narrows the ground state's gap by 0.12 eV. DD-RSH-CAM's share of exact exchange falls from 100% at short range to 19% at long range, which is the inverse of the crystal's electronic permittivity, and is half way between at 0.4 Å.", "Only its likeliest places were calculated, so a lower one may have been missed. Only the nearest neighbours are listed, so longer bonds may be left out.", "The remaining notes are on the crystal's structure and ground state.", "The gap in r²SCAN+rVV10 is typically 20 to 30% too narrow, by our tests.", "With spin–orbit coupling a gap in r²SCAN+rVV10 is usually too narrow, so it needn't be nearer the real one than the gap without."], "caution": "Some of these results are doubtful; see the notes after them.", "structure": {"cell": {"a": 5.979}, "sites": [["Mg", "3c", 0, 0.5, 0.5], ["Hg", "1a", 0, 0, 0], ["Se", "4e", 0.2575, 0.2575, 0.2575]], "relaxed_in": "r²SCAN+rVV10", "starting_structure": "a calculated one, made by putting other elements into a structure from the Materials Project or the Crystallography Open Database and relaxing it with the learned potential PET-OMat"}, "values": {"host_band_gap_eV": 3.04, "stable_charges": [1, -1], "transition_levels": [{"charges": "+1/-1", "above_valence_band_eV": 2.46, "below_conduction_band_eV": 0.57}]}, "ground_state": {"method": "r²SCAN+rVV10", "program": "our DFT code", "energy_above_hull_meV_per_atom": 31, "magnetic_order": "none"}, "notes_on_the_results": {"notes": ["As the Fermi level rises through the gap, the defect's charge goes from +1 to −1. (+1/−1) lies 2.46 eV above the valence-band top and 0.57 eV below the conduction-band bottom. It takes more than one electron at once (negative U), and there the charge 0 lies 0.54 eV higher by a hydrogen-like estimate.", "Counting from the valence-band top, the study from r²SCAN+rVV10's energies, in HSE06's gap of 2.3 eV, has (+1/−1) at 1.87 eV. That puts (+1/−1) 0.46 eV below HSE06's conduction-band bottom.", "At a charge of +1, it has 1 Se at 1.49 Å, and one Hg atom has moved 0.8 Å away from it. At a charge of −1, it has 3 Mg at 2.00 Å.", "Another form of this crystal is 1 meV per atom lower, so this one may be unstable to a distortion that this supercell can't hold."]}, "run_times": {"this_property": ["Our DFT code, r²SCAN DFPT permittivity and Born charges with their ground state (8 atoms, 5×5×5 k-mesh, further k-points of its own for the field's response): 42 s on 4 vCPUs (Intel Xeon 6975P-C).", "Our DFT code, RPA@r²SCAN dielectric matrix at one q-point with its ground state (8 atoms, 4 k-points, 892 empty bands, 150 eV screening cutoff): 13 s on 16 vCPUs (Intel Xeon).", "Our DFT code, DD-RSH-CAM single point (8 atoms, 54 k-points): 23 s on 16 vCPUs (Intel Xeon).", "Our DFT code, r²SCAN single point, 2 runs (8 atoms): 7 s (54 k-points) and 8 s (256 k-points) on 4 vCPUs.", "Our DFT code, r²SCAN single point with band energies, 2 runs (8 atoms, 54 k-points): 6 s (bands at 2 k-points) and 9 s (bands at 19 k-points) on 4 vCPUs.", "Our DFT code, HSE06 single point (8 atoms, 54 k-points): 16 s on 16 vCPUs (AMD EPYC).", "Our DFT code, r²SCAN single point with band energies (8 atoms, 5×5×5 k-mesh, bands at 4 k-points): 8 s on 4 vCPUs (Intel Xeon 6975P-C).", "Our DFT code, r²SCAN DFPT Γ-point phonons, permittivity and Born charges with their ground state (8 atoms, 5×5×5 k-mesh, further k-points of its own for the field's response): 93 s on 4 vCPUs (Intel Xeon 6975P-C).", "pydefect, finite-size charge corrections, 18 runs: 3 to 4 s each on 4 vCPUs (AMD EPYC), summing to 56 s.", "Its runs, timed or not, include those on the perfect crystal, and the semilocal search for the defect's structures."]}}